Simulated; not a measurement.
{"material": "amorphous Si₀.₆Hf₀.₄O₂ on Ge", "family": "amorphous insulators on silicon, germanium and other cubic channels", "design": {"channel": "Ge", "host": "Si", "guest": "Hf", "share": 0.4, "nitrogen": 0}, "what": "one cell of amorphous Si₀.₆Hf₀.₄O₂", "formula": "Hf14O70Si21", "method": "Quenched from the melt with the learned potential PET-MAD, which also gave the vibrations, and relaxed with its cell in r²SCAN (our DFT code). The gap with vibrations is from one snapshot, so its difference from the gap at rest is noisy. A gap is at Γ. It passes over one filled level for every 20 anions, and up to as many empty ones that are spread over fewer than ten atoms. The optical permittivity is from r²SCAN in VASP.", "check_against_measurements": {"summary": "This method failed its check, against internal photoemission from one group on 12 channels and photoemission from seven groups on silicon. Between channels, a change in the insulator's conduction edge over the channel's valence edge was 0.68 eV off (root mean square), where 0.5 was allowed and predicting no change gives 0.70. A change of insulator was 0.69 eV off for electrons, against 0.64, and 0.87 for holes, against 0.92. Without silica, both were about twice as far off as predicting no change. Against internal photoemission, the conduction edges of insulators other than silica lay 0.5 eV too low on silicon, on average, and 0.5 eV too high on germanium. Barriers for holes were 0.7 eV too high on average, and Al₂O₃'s and HfO₂'s on silicon 0.9 to 2.3 eV too high. Nine of the alloy channels weren't compared, SiGe among them. The channel's gap, which the barrier for electrons subtracts, is unchecked, as are the density, the permittivity and the bonds.", "properties": {}}, "caveats": ["By our own rule, a cell is partly crystallised if its cations' strongest Bragg peak is over half a perfect crystal's. Glassy ones have 0.15 to 0.4 of it, and some lie between.", "The hybrid's gaps of these glasses can miss those of real films by about 2 eV either way. Silica's is 9.9 eV against a measured 8.9 (Afanas'ev and Stesmans, 2000)."], "quench_ps": 14.1, "partly_crystallised": false, "density_g_cm3": 4.31, "optical_permittivity_zz": 2.585, "gap_ev": {"r2scan": 5.1, "hse06": 6.223, "dielectric_dependent_pbe0": 8.322, "dielectric_dependent_pbe0_with_vibrations": 7.976}, "cations": {"Hf": {"anions_around": 5.357, "median_bond_angstrom": 2.029}, "Si": {"anions_around": 4.0, "median_bond_angstrom": 1.621}}, "largest_force_left_ev_angstrom": 0.025, "structure_from_learned_potential": {"lattice_angstrom": [[11.705, 0.0, 0.0], [0.0, 11.705, 0.0], [0.0, 0.0, 11.705]], "sites_fractional": [["O", 0.1588, 0.5302, 0.2103], ["O", 0.3027, 0.3182, 0.793], ["O", 0.3122, 0.3478, 0.2433], ["O", 0.1838, 0.3515, 0.5959], ["O", 0.6471, 0.2516, 0.8499], ["O", 0.9095, 0.5916, 0.813], ["Hf", 0.2346, 0.2702, 0.4234], ["Si", 0.5199, 0.3391, 0.5017], ["Si", 0.8573, 0.5253, 0.3122], ["Hf", 0.3377, 0.7279, 0.7417], ["Hf", 0.0374, 0.6279, 0.7054], ["Hf", 0.3872, 0.5645, 0.5201], ["Si", 0.9692, 0.9406, 0.1742], ["O", 0.1736, 0.17, 0.3035], ["O", 0.4224, 0.2372, 0.9647], ["O", 0.7412, 0.4068, 0.9845], ["Si", 0.1918, 0.0732, 0.21], ["O", 0.3657, 0.1607, 0.4337], ["O", 0.52, 0.8942, 0.5968], ["Si", 0.5606, 0.9887, 0.6851], ["O", 0.2505, 0.9606, 0.2661], ["O", 0.325, 0.5135, 0.6751], ["Si", 0.9222, 0.8968, 0.6336], ["Hf", 0.4218, 0.2529, 0.1408], ["O", 0.3719, 0.5411, 0.1423], ["O", 0.6542, 0.0816, 0.6424], ["O", 0.6796, 0.5974, 0.8385], ["O", 0.6564, 0.8217, 0.3628], ["O", 0.9007, 0.4261, 0.3972], ["O", 0.9637, 0.6113, 0.2823], ["Si", 0.7569, 0.284, 0.9245], ["Si", 0.836, 0.0702, 0.0072], ["O", 0.933, 0.9097, 0.3029], ["Si", 0.7531, 0.9068, 0.8299], ["O", 0.4953, 0.1499, 0.2432], ["O", 0.9945, 0.8245, 0.1055], ["O", 0.0359, 0.1668, 0.7289], ["O", 0.573, 0.221, 0.4416], ["Hf", 0.7274, 0.1853, 0.5366], ["O", 0.7746, 0.0873, 0.4173], ["O", 0.2251, 0.0714, 0.6377], ["O", 0.7766, 0.193, 0.0273], ["O", 0.2437, 0.7764, 0.1372], ["Si", 0.5091, 0.5177, 0.1376], ["O", 0.7535, 0.5912, 0.3782], ["O", 0.3177, 0.8915, 0.7526], ["O", 0.8496, 0.9494, 0.7398], ["Hf", 0.092, 0.4572, 0.9534], ["O", 0.8009, 0.4739, 0.1962], ["O", 0.9832, 0.7777, 0.6615], ["Hf", 0.4936, 0.2996, 0.8049], ["O", 0.1235, 0.4635, 0.7788], ["O", 0.7497, 0.9924, 0.9363], ["Si", 0.5518, 0.5799, 0.8903], ["O", 0.3923, 0.382, 0.4747], ["O", 0.8598, 0.2797, 0.5761], ["O", 0.4473, 0.0703, 0.7259], ["O", 0.6228, 0.9135, 0.7844], ["O", 0.9526, 0.0898, 0.9317], ["O", 0.5671, 0.5593, 0.2553], ["Hf", 0.1082, 0.5715, 0.3825], ["O", 0.0156, 0.9916, 0.5937], ["O", 0.8577, 0.009, 0.1269], ["O", 0.3742, 0.7218, 0.5788], ["O", 0.5267, 0.381, 0.1287], ["O", 0.8213, 0.6115, 0.0165], ["Si", 0.2659, 0.4563, 0.1664], ["Si", 0.2598, 0.8197, 0.269], ["Si", 0.8017, 0.6459, 0.8828], ["Si", 0.8291, 0.4807, 0.062], ["O", 0.1479, 0.7437, 0.3201], ["O", 0.0872, 0.2686, 0.9167], ["Hf", 0.0959, 0.6962, 0.141], ["Si", 0.4834, 0.1209, 0.3779], ["O", 0.5084, 0.4533, 0.8529], ["Hf", 0.2513, 0.2136, 0.943], ["O", 0.1799, 0.6859, 0.7622], ["Hf", 0.5067, 0.8279, 0.4406], ["O", 0.8314, 0.8721, 0.5342], ["O", 0.4627, 0.6714, 0.8406], ["O", 0.258, 0.0784, 0.8539], ["Hf", 0.7877, 0.9222, 0.3853], ["O", 0.1094, 0.6144, 0.9943], ["O", 0.5391, 0.6396, 0.4593], ["Si", 0.9843, 0.1984, 0.852], ["O", 0.6065, 0.4352, 0.4493], ["O", 0.083, 0.194, 0.5091], ["O", 0.5421, 0.3177, 0.6358], ["O", 0.2675, 0.1411, 0.1057], ["O", 0.2715, 0.5745, 0.4122], ["O", 0.1178, 0.3958, 0.3901], ["Si", 0.2356, 0.4105, 0.7085], ["O", 0.9546, 0.4289, 0.04], ["O", 0.3763, 0.7956, 0.3366], ["O", 0.0732, 0.0309, 0.1545], ["Si", 0.6206, 0.5583, 0.3814], ["Si", 0.3117, 0.0258, 0.7382], ["Hf", 0.0001, 0.361, 0.5198], ["O", 0.0389, 0.5416, 0.5512], ["O", 0.5597, 0.586, 0.0294], ["O", 0.7936, 0.7823, 0.8714], ["O", 0.2297, 0.3923, 0.0426], ["O", 0.8723, 0.2799, 0.8436], ["O", 0.5227, 0.9957, 0.4], ["Si", 0.0905, 0.1045, 0.6166]]}, "structure_after_r2scan": {"lattice_angstrom": [[11.491, -0.249, 0.308], [-0.249, 11.854, 0.513], [0.308, 0.513, 11.941]], "sites_fractional": [["O", 0.1576, 0.5269, 0.2148], ["O", 0.2969, 0.3144, 0.8002], ["O", 0.3057, 0.3427, 0.2409], ["O", 0.1236, 0.3597, 0.657], ["O", 0.6442, 0.2689, 0.8458], ["O", 0.9273, 0.5893, 0.8206], ["Hf", 0.2274, 0.2593, 0.4008], ["Si", 0.515, 0.3393, 0.4934], ["Si", 0.863, 0.5345, 0.2998], ["Hf", 0.3674, 0.7574, 0.7155], ["Hf", 0.0535, 0.6327, 0.6968], ["Hf", 0.3794, 0.5573, 0.5057], ["Si", 0.9639, 0.9369, 0.1699], ["O", 0.146, 0.1613, 0.305], ["O", 0.4211, 0.2459, 0.9661], ["O", 0.739, 0.3784, 0.0073], ["Si", 0.1765, 0.0741, 0.214], ["O", 0.352, 0.1524, 0.4255], ["O", 0.4948, 0.8862, 0.62], ["Si", 0.5587, 0.9808, 0.6907], ["O", 0.2343, 0.9623, 0.2683], ["O", 0.3251, 0.489, 0.657], ["Si", 0.9342, 0.9006, 0.6418], ["Hf", 0.4216, 0.2548, 0.1373], ["O", 0.3738, 0.5476, 0.1466], ["O", 0.6549, 0.0684, 0.6241], ["O", 0.6919, 0.5804, 0.8263], ["O", 0.6604, 0.831, 0.3895], ["O", 0.9294, 0.4637, 0.3973], ["O", 0.9676, 0.6257, 0.2524], ["Si", 0.7485, 0.2739, 0.9294], ["Si", 0.8173, 0.0493, 0.0106], ["O", 0.9377, 0.8985, 0.3012], ["Si", 0.7548, 0.8915, 0.8352], ["O", 0.4977, 0.1566, 0.2451], ["O", 0.0015, 0.834, 0.0994], ["O", 0.0314, 0.1568, 0.7449], ["O", 0.5635, 0.2203, 0.4422], ["Hf", 0.7271, 0.1805, 0.513], ["O", 0.7788, 0.0942, 0.396], ["O", 0.2384, 0.0863, 0.6673], ["O", 0.7425, 0.1609, 0.0173], ["O", 0.2549, 0.7918, 0.1383], ["Si", 0.5111, 0.5257, 0.1234], ["O", 0.7553, 0.5988, 0.3551], ["O", 0.3063, 0.8925, 0.7776], ["O", 0.8591, 0.9438, 0.7478], ["Hf", 0.0983, 0.4707, 0.9673], ["O", 0.8078, 0.4593, 0.2057], ["O", 0.9833, 0.7769, 0.663], ["Hf", 0.491, 0.311, 0.7991], ["O", 0.1465, 0.4909, 0.8046], ["O", 0.747, 0.9591, 0.9455], ["Si", 0.5552, 0.5811, 0.8697], ["O", 0.387, 0.378, 0.4626], ["O", 0.8579, 0.2729, 0.5563], ["O", 0.4564, 0.0632, 0.7408], ["O", 0.6272, 0.9059, 0.7845], ["O", 0.9417, 0.0861, 0.944], ["O", 0.5831, 0.5643, 0.2265], ["Hf", 0.0963, 0.5728, 0.3766], ["O", 0.0406, 0.9935, 0.61], ["O", 0.8415, 0.992, 0.1337], ["O", 0.3942, 0.7153, 0.5581], ["O", 0.5204, 0.3905, 0.1209], ["O", 0.8127, 0.5873, 0.0138], ["Si", 0.2643, 0.458, 0.1675], ["Si", 0.2598, 0.8265, 0.267], ["Si", 0.8085, 0.6307, 0.8806], ["Si", 0.8269, 0.4596, 0.07], ["O", 0.1439, 0.7429, 0.316], ["O", 0.0869, 0.2679, 0.9206], ["Hf", 0.1013, 0.7075, 0.1367], ["Si", 0.4784, 0.1226, 0.3792], ["O", 0.4988, 0.4605, 0.8403], ["Hf", 0.2471, 0.2103, 0.9502], ["O", 0.2082, 0.6947, 0.7126], ["Hf", 0.4971, 0.8293, 0.4452], ["O", 0.8473, 0.8975, 0.5409], ["O", 0.4787, 0.6767, 0.8095], ["O", 0.2661, 0.0746, 0.88], ["Hf", 0.7984, 0.9293, 0.392], ["O", 0.1123, 0.6249, 0.0009], ["O", 0.5314, 0.6312, 0.4252], ["Si", 0.9832, 0.1981, 0.8627], ["O", 0.609, 0.4313, 0.4255], ["O", 0.1039, 0.202, 0.53], ["O", 0.5324, 0.3214, 0.6268], ["O", 0.2653, 0.1495, 0.1173], ["O", 0.2606, 0.5839, 0.4113], ["O", 0.1312, 0.3965, 0.413], ["Si", 0.2245, 0.4111, 0.7267], ["O", 0.9548, 0.4154, 0.0471], ["O", 0.3782, 0.8126, 0.3322], ["O", 0.0636, 0.0395, 0.1483], ["Si", 0.62, 0.5584, 0.3553], ["Si", 0.3154, 0.0263, 0.7649], ["Hf", 0.0082, 0.3669, 0.5375], ["O", 0.0408, 0.5507, 0.5545], ["O", 0.5533, 0.5922, 0.0046], ["O", 0.7895, 0.7647, 0.8722], ["O", 0.2321, 0.4021, 0.0489], ["O", 0.872, 0.2781, 0.8528], ["O", 0.5146, 0.9996, 0.4161], ["Si", 0.1038, 0.1096, 0.6397]]}, "run_times": ["r²SCAN and HSE06 on the channel's crystal in our DFT code (8 atoms): 44 s on 16 vCPUs (Intel Xeon).", "melt, quench and vibrations of the glass with PET-MAD, 6 runs (105 atoms): 2,410 to 2,754 s each on 4 vCPUs (AMD EPYC).", "r²SCAN relaxation of the glass in our DFT code, 6 runs (105 atoms): 123 to 707 s each on 16 vCPUs (AMD EPYC, Intel Xeon).", "levels of the glass in our DFT code, once with HSE06 and twice with dielectric-dependent PBE0, 6 runs (105 atoms): 325 to 522 s each on 16 vCPUs (AMD EPYC).", "melt and quench of the insulator on the channel with PET-MAD, 10 runs (239 atoms): 685 to 4,599 s each on 16 vCPUs (AMD EPYC, Intel Xeon).", "r²SCAN relaxation of the stack in our DFT code, 10 runs (239 atoms): 248 to 460 s each on 16 vCPUs (AMD EPYC, Intel Xeon)."]}